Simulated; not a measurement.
{"formula": "HfCoRuSn", "space_group": "F-43m", "property": "altermagnetism and spin splitting", "method": {"name": "r²SCAN", "program": "dft", "known_error": "Its classing of a given order agreed with a second analysis for all 137 antiferromagnets in our tests, so it is as sure as the calculated order and structure."}, "notes": ["The values leave out spin–orbit coupling.", "The remaining notes are on the crystal's structure and ground state.", "r²SCAN puts the magnetic metals Cr, Fe and Co too low in energy beside many of their compounds, so one that has been made can seem unstable, most of all where that element is among its competing phases.", "r²SCAN can give a metal moments that are too large, or that the real one lacks, and can choose the wrong order."], "caution": "The crystal's structure or ground state is in some doubt; see the notes after the results.", "structure": {"cell": {"a": 6.345}, "sites": [["Hf", "4a", 0, 0, 0], ["Co", "4c", 0.25, 0.25, 0.25], ["Ru", "4d", 0.75, 0.75, 0.75], ["Sn", "4b", 0.5, 0.5, 0.5]], "relaxed_in": "r²SCAN", "starting_structure": "a calculated one from the Open Quantum Materials Database"}, "values": {"is_altermagnet": false, "largest_spin_moment_within_a_sphere_μB": 1.42}, "ground_state": {"method": "r²SCAN", "program": "dft", "energy_above_hull_meV_per_atom": 69, "magnetic_order": "antiferromagnetic"}, "notes_on_the_results": {"notes": ["In the calculated order, spins are opposed in 2/3 of the Co–Co pairs at 4.49 Å and in none at 6.34 Å. The real crystal's pattern can be another.", "It isn't an altermagnet, since a translation takes one spin's atoms to the other's, which makes the two spins' bands the same at every k-point. None of the orders that were searched is one.", "The remaining notes are on the crystal's structure and ground state.", "In its magnetic order, a distortion strains the crystal by up to 0.3%, which is averaged out in the structure that is given."]}}